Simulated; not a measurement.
{"formula": "PbO2", "space_group": "P4_2/mnm", "property": "phonon spectrum", "method": {"name": "harmonic phonons by finite displacements in r²SCAN", "program": "The DFT code for the forces and phonopy 4.13 for the interpolation, with our own scripts for the force constants and sums", "known_error": "In our tests on crystals that r²SCAN makes metals without moments, the entropy at 298 K was typically 2% from the measured one and at worst 13% too low (13 crystals), the highest optical frequency at Γ, without any longitudinal shift, typically 4% and at worst 14% (14), and the zone's boundary wasn't tested."}, "notes": ["The force constants are from frozen waves at 7 distinct wavevectors, on a superlattice that is at least 12 Å across.", "The electrons are smeared by 0.15 eV, which weakens any anomaly that comes from the Fermi surface.", "The sums over the modes are given whether or not the crystal survives to each temperature, and leave out anharmonicity, thermal expansion and the electrons' part.", "The k-points can move a metal's low modes far: in our tests a denser mesh raised one by half in one metal, and made a large imaginary one real in another.", "An instability that the Fermi surface causes between the calculated wavevectors could be missed, as could a weak one to a uniform strain.", "The Debye temperature is that of a Debye spectrum with the same mean frequency, and can lie far from the usual one, which rests on the sound waves.", "Wavevectors q are in the reciprocal axes of the conventional cell.", "The vibrations are calculated without spin–orbit coupling, which can shift them with such heavy atoms."], "caution": "Some of these results are doubtful; see the notes after them.", "values": {"has_imaginary_modes": false, "highest_frequency_cm-1": 642, "optical_frequencies_at_gamma_cm-1": [35, 91, 147, 147, 184, 184, 279, 371, 371, 380, 472, 496, 496, 510, 639], "frequencies_at_zone_boundary_cm-1": {"M": [45, 45, 74, 74, 154, 154, 165, 165, 245, 245, 374, 374, 431, 431, 500, 500, 627, 627], "A": [51, 51, 132, 132, 152, 152, 186, 186, 200, 200, 434, 434, 475, 475, 477, 477, 606, 606], "X": [67, 67, 105, 105, 124, 124, 149, 149, 248, 248, 359, 359, 441, 441, 483, 483, 628, 628], "Z": [67, 67, 123, 123, 183, 183, 191, 191, 192, 192, 468, 468, 477, 477, 507, 507, 590, 590], "R": [68, 68, 98, 98, 164, 164, 184, 184, 214, 214, 371, 371, 468, 468, 540, 540, 600, 600]}, "dispersion_cm-1": {"(ζ, 0, 0)": {"ζ = 0": [0, 0, 0, 35, 91, 147, 147, 184, 184, 279, 371, 371, 380, 472, 496, 496, 510, 639], "ζ = 1/8*": [11, 28, 34, 52, 91, 147, 160, 181, 186, 277, 366, 370, 390, 470, 479, 496, 537, 641], "ζ = 1/4*": [27, 61, 66, 78, 89, 147, 163, 172, 206, 272, 361, 366, 406, 464, 470, 495, 572, 642], "ζ = 3/8*": [47, 81, 91, 94, 100, 142, 154, 157, 231, 262, 359, 361, 424, 454, 474, 491, 605, 640], "ζ = 1/2": [67, 67, 105, 105, 124, 124, 149, 149, 248, 248, 359, 359, 441, 441, 483, 483, 628, 628]}, "(ζ, ζ, 0)": {"ζ = 0": [0, 0, 0, 35, 91, 147, 147, 184, 184, 279, 371, 371, 380, 472, 496, 496, 510, 639], "ζ = 1/8": [16, 26, 62, 63, 88, 150, 160, 183, 202, 275, 360, 372, 396, 468, 482, 496, 560, 639], "ζ = 1/4*": [24, 40, 87, 100, 116, 129, 160, 181, 219, 266, 359, 372, 412, 458, 470, 503, 593, 641], "ζ = 3/8*": [40, 63, 79, 80, 133, 146, 164, 175, 238, 252, 367, 373, 426, 442, 488, 502, 619, 634], "ζ = 1/2": [45, 45, 74, 74, 154, 154, 165, 165, 245, 245, 374, 374, 431, 431, 500, 500, 627, 627]}, "(0, 0, ζ)": {"ζ = 0": [0, 0, 0, 35, 91, 147, 147, 184, 184, 279, 371, 371, 380, 472, 496, 496, 510, 639], "ζ = 1/8*": [35, 35, 64, 75, 113, 145, 145, 178, 178, 272, 392, 392, 412, 476, 493, 493, 519, 635], "ζ = 1/4*": [60, 60, 109, 137, 140, 140, 153, 172, 172, 253, 429, 429, 466, 486, 489, 489, 545, 624], "ζ = 3/8*": [68, 68, 128, 128, 152, 176, 178, 178, 183, 225, 456, 456, 483, 483, 497, 500, 571, 608], "ζ = 1/2": [67, 67, 123, 123, 183, 183, 191, 191, 192, 192, 468, 468, 477, 477, 507, 507, 590, 590]}}, "density_of_states": {"bin_width_cm-1": 40, "percent_of_modes": [1, 10, 10, 13, 13, 6, 2, 0, 0, 7, 7, 8, 8, 4, 3, 8, 0]}, "mean_frequency_cm-1": 296, "mean_frequency_by_element_cm-1": {"Pb": 131, "O": 379}, "debye_temperature_of_the_mean_frequency_K": 568, "widest_gap_cm-1": 80, "branch_groups": [{"branches": 10, "range_cm-1": [0, 279], "kinetic_energy_percent": {"Pb": 58, "O": 42}}, {"branches": 8, "range_cm-1": [359, 642], "kinetic_energy_percent": {"O": 98}}], "zero_point_energy_meV_per_atom": 55.1, "vibrational_free_energy_meV_per_atom": {"50 K": 55, "100 K": 52, "200 K": 39, "298 K": 17, "600 K": -88, "1000 K": -283}, "vibrational_entropy_J_per_K_mol_atoms": {"50 K": 2.7, "100 K": 8.0, "200 K": 17.4, "298 K": 24.9, "600 K": 40.5, "1000 K": 52.8}, "isochoric_heat_capacity_J_per_K_mol_atoms": {"50 K": 5.0, "100 K": 10.5, "200 K": 17.0, "298 K": 20.4, "600 K": 23.6, "1000 K": 24.4}, "isochoric_specific_heat_at_298_K_J_per_g_K": 0.255, "mean_on_site_force_constant_N_per_m": {"Pb": 292, "O": 162}, "rms_displacement_along_one_axis_at_298_K_Å": null, "rms_displacement_along_one_axis_at_0_K_Å": null, "rms_displacement_by_axis_at_298_K_Å": null}, "measured": ["The measured heat capacity is 20.39 J/(K·mol of atoms), at 298 K (assessed by Robie and Hemingway, U.S. Geological Survey Bulletin 2131, 1995).", "The measured standard entropy is 23.93 J/(K·mol of atoms), at 298 K (assessed by Robie and Hemingway, U.S. Geological Survey Bulletin 2131, 1995).", "The measured highest Raman-active phonon that isn't an LO mode is 653 cm⁻¹, by Raman spectroscopy (Burgio et al., Analyst, 2001).", "A measured heat capacity is at constant pressure, and so tends to lie above one at constant volume. It also includes any share of the spins and of the conduction electrons.", "A measured entropy includes any share of the spins and of the conduction electrons, and what expansion adds, which a value at a fixed volume leaves out.", "A measured frequency includes anharmonicity, which a harmonic one leaves out, and a mode that the measurement doesn't see can lie higher.", "Measured: heat capacity 14.87 cal/(mol K) (β (rutile)).", "Measured: heat capacity 64.64 J/(mol K) (298 K).", "Measured: standard entropy 68.6 J/(mol K), or 22.9 J/(K·mol of atoms) (298.15 K).", "Measured: standard entropy 68.6 J/(mol K) (tetragonal, 298 K).", "Measured: standard entropy 22.9 J/(K·mol of atoms) (298.15 K)."], "structure": {"cell": {"a": 4.985, "c": 3.405}, "sites": [["Pb", "2a", 0, 0, 0], ["O", "4f", 0.3073, 0.3073, 0]], "relaxed_in": "r²SCAN", "starting_structure": "a measured one from the Crystallography Open Database"}, "ground_state": {"method": "r²SCAN", "program": "dft", "energy_above_hull_meV_per_atom": 0, "magnetic_order": "none"}, "notes_on_the_results": {"notes": ["No mode is imaginary at the wavevectors that were calculated. Between them the interpolation dips to 9i cm⁻¹ in a few modes, which is probably its own error. Calculated directly at q = (1/8, 1/8, 0), where it gave 5i, the lowest mode is 16 cm⁻¹.", "The zone's boundary is listed only where a wave doubles the cell. The softest mode there has 94% of its kinetic energy on Pb, and moves the atoms mostly perpendicular to c. Pb moves furthest.", "The displacements are unsettled and may be far off, and the sums at 50 to 200 K are less sure than the rest, since they rest on the longest waves, which the interpolation makes too soft.", "It's calculated as a metal, without LO–TO splitting, so if the real crystal has a gap, the top of each band of modes may be too low.", "The dispersion's lines are in the reciprocal axes of the conventional cell, and run from Γ up to the wave that doubles the primitive cell. A point with * is interpolated, which is least sure for the lowest branches, and can make a real mode imaginary. Here the interpolation may well make the lowest modes too soft.", "The remaining notes are on the crystal's structure and ground state.", "The ground state's bands, in r²SCAN, touch or overlap only slightly, and that functional can close a real gap."]}, "run_times": {"this_property": ["r²SCAN single point (6 atoms, 1,024 k-points): 15 s on 4 vCPUs (Intel Xeon).", "r²SCAN single point, 26 runs: from 18 s (6 atoms, 1,024 k-points) to 5.6 min (48 atoms, 128 k-points) on 16 vCPUs, summing to 29 min.", "phonopy, phonon spectrum and thermal properties from given force constants (6 atoms): 1 s on 4 vCPUs (Intel Xeon).", "phonopy, phonon density of states from given force constants (6 atoms): 1 s on 4 vCPUs (AMD EPYC).", "phonopy, phonon dispersion from given force constants (6 atoms): 1 s on 4 vCPUs (AMD EPYC).", "Together these used 7.7 vCPU-hours."]}}